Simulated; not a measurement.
{"formula": "CeBr3", "space_group": "P6_3/m", "property": "refractive index and optical absorption", "method": {"name": "r²SCAN+U by independent particles, moved to HSE06's gap, without excitons, local fields, phonons or spin–orbit coupling", "program": "dft", "known_error": "We have no test on magnets, and in our tests on 54 other crystals with direct gaps over 1.2 eV, it missed the refractive index measured below the gap by 3% on average."}, "notes": ["Spin–orbit coupling, which is left out, splits a partly filled f shell, and may change the gap and this spectrum markedly.", "The onsets share the error of HSE06's gap. We have no test on such magnets, and in our tests on 44 magnetic insulators of 3d metals HSE06 missed the measured gap by 0.7 eV on average.", "The remaining notes are on the crystal's structure and ground state.", "In our tests on UO₂, CeO₂ and CeF₃, the gap in r²SCAN+U was about 1 to 3 eV too narrow (against the measured gaps in Chen and Kaltsoyannis, J. Phys. Chem. C 126, 11426, 2022; Lukens et al., Chemical Science, 2023; and Itoh et al., Journal of Luminescence, 2009).", "r²SCAN+U can choose the wrong magnetic order, or give one to a crystal that really has none."], "caution": "Some of these results are doubtful; see the notes after them.", "values": {"refractive_index_at_long_wavelengths": 1.91, "electronic_permittivity": 3.65, "refractive_index_at_589_nm": 1.95, "refractive_index_at_589_nm_by_polarisation": {"across c": 1.93, "along c": 1.98}, "birefringence_at_long_wavelengths": 0.054, "birefringence_at_589_nm": 0.058, "abbe_number": 37, "onset_of_direct_absorption_at_1_per_μm_eV": 4.38, "onset_above_band_gap_eV": 0.05, "onset_of_direct_absorption_at_10_per_μm_eV": 5.81, "direct_absorption_at_589_nm_per_μm": 0, "efficiency_of_an_ideal_solar_cell_0.5_μm_thick_by_direct_absorption_percent": 0.0}, "measured": ["Measured: refractive index 2.12 (at 633 nm, Pfund's method).", "Measured: refractive index 2.09 (at 380 nm).", "Measured: refractive index 1.9 (single crystal, at 371 nm)."], "structure": {"cell": {"a": 8.084, "c": 4.43}, "sites": [["Ce", "2c", "1/3", "2/3", 0.25], ["Br", "6h", 0.389, 0.0885, 0.25]], "relaxed_in": "r²SCAN+U (U = 1 eV on Ce)", "starting_structure": "a calculated one from the Materials Project"}, "ground_state": {"method": "r²SCAN+U", "program": "dft", "energy_above_hull_meV_per_atom": 0, "magnetic_order": "ferromagnetic", "kind_of_order_is_decided_in_this_method": false}, "notes_on_the_results": {"notes": ["Every transition is moved up by 2.38 eV, which makes the least direct gap 4.34 eV, as in HSE06. That is also its band gap, to within 0.02 eV.", "The transition across r²SCAN+U's least direct gap, at Γ, is forbidden or nearly so: its Kane energy 2|p|²/m is under 0.01 eV. No transition at that point up to 3.0 eV higher has a mean Kane energy of 1 eV.", "The polarisations' onsets lie close together: their spread, from where one reaches 1 per μm to where all do, is 0.05 eV.", "Up to 11 eV, the mean ε₂, smoothed, has peaks of 0.60 at 5.2 eV, 1.4 at 6.1 eV and 7.6 at 9.1 eV.", "The shift exceeds the gap that it corrects, so the strength of the absorption near the edge is uncertain. Where that absorption is strong, the index is uncertain too, even at long wavelengths. In a magnet one shift for all transitions is crude, and those within an ion's own shell, which colour many such crystals, are missing. Its magnetic order, with its orbitals, has less symmetry than the given structure, and so adds to any difference between polarisations. Domains, or warmth, would average that part out. r²SCAN+U misplaces the f levels of Ce, so the transitions from or to them are unreliable.", "The remaining notes are on the crystal's structure and ground state.", "The magnetic order is undecided, since the lowest states are too close to rank with confidence.", "The gap depends on the order: in r²SCAN+U and on the same k-points, another state, with opposed spins and no net moment, has a gap that is 0.09 eV wider."]}, "run_times": {"this_property": ["HSE06 single point with band energies (8 atoms, 45 k-points, bands at 4 k-points, spin-polarised): 6.1 min on 16 vCPUs (AMD EPYC).", "r²SCAN+U single point with independent-particle optics, 2 runs (8 atoms, 250 k-points, spin-polarised): 98 s (1 k-point for the optics, 40 empty bands) and 12 min (69 empty bands) on 4 vCPUs (AMD EPYC).", "Together these used 2.5 vCPU-hours."]}}